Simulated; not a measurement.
{"formula": "CH6ClNO", "space_group": "Pbcm", "property": "effective masses", "method": {"name": "r²SCAN+rVV10 without spin–orbit coupling or phonons, as the bare bands' conductivity masses, averaged over each edge's carriers at 300 K", "program": "The DFT code and BoltzTraP2 26.3.1", "known_error": "We have no test on crystals of molecules, whose masses depend strongly on the functional, and whose real carriers often hop as small polarons."}, "notes": ["A carrier's mass is the harmonic mean over directions.", "The distance to the next band is the least at one k-point, among the states within 0.1 eV of the edge.", "The remaining notes are on the crystal's structure and ground state.", "In a crystal of molecules, the gap in r²SCAN+rVV10 was typically 35 to 45% narrower than by G₀W₀ in our tests."], "values": {"electron_mass_mₑ": 0.74, "electron_masses_by_direction_mₑ": {"along c": 0.57, "along b": 0.68, "along a": 1.2}, "electron_density_of_states_mass_mₑ": 0.75, "effective_density_of_conduction_states_at_300_K_per_cm3": 1.6e+19, "conduction_bottom_at": "Γ", "distance_to_the_next_conduction_band_eV": 0.46, "hole_mass_mₑ": 1.5, "hole_masses_by_direction_mₑ": {"along c": 0.6, "along b": 5.5, "along a": 7.1}, "hole_density_of_states_mass_mₑ": 2.5, "effective_density_of_valence_states_at_300_K_per_cm3": 9.8e+19, "valence_top_at": "Γ", "distance_to_the_next_valence_band_eV": 0.02}, "structure": {"cell": {"a": 7.587, "b": 8.61, "c": 5.93}, "sites": [["C", "4d", 0.1677, 0.1172, 0.25], ["H", "4d", 0.1872, 0.7504, 0.25], ["H", "4d", 0.2715, 0.2046, 0.25], ["H", "8e", 0.0872, 0.1257, 0.0987], ["H", "8e", 0.3277, 0.5497, 0.6046], ["O", "4d", 0.1189, 0.8501, 0.25], ["N", "4d", 0.2524, 0.9641, 0.25], ["Cl", "4d", 0.3574, 0.576, 0.25]], "relaxed_in": "r²SCAN+rVV10", "starting_structure": "a measured one from the Crystallography Open Database"}, "ground_state": {"method": "r²SCAN+rVV10", "program": "dft", "energy_above_hull_meV_per_atom": 302, "magnetic_order": "none"}, "notes_on_the_results": {"notes": ["The remaining notes are on the crystal's structure and ground state.", "Its volume ends 5% smaller than in the measured structure from which it began. The calculation leaves out thermal and zero-point expansion."]}, "run_times": {"this_property": ["r²SCAN+rVV10 single point with band energies, 5 runs (40 atoms, 24 k-points): from 9 s (bands at 123 k-points) to 28 s (bands at 320 k-points) on 16 vCPUs (Intel Xeon), summing to 88 s.", "BoltzTraP2, band interpolation and Boltzmann transport (40 atoms, 7 bands, 384 irreducible k-points): 3 s on 4 vCPUs (AMD EPYC).", "Together these used 24 vCPU-minutes."]}}